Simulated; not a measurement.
{"formula": "Zr9Mo4B", "space_group": "P6_3/mmc", "property": "electric field gradients and quadrupole couplings", "method": {"name": "r²SCAN", "program": "dft", "known_error": "In our tests on 74 crystals, 83 quadrupole couplings of various elements lay typically 10% from the measured ones, and within 25% four times in five, though small ones can be far off."}, "notes": ["The gradients are for atoms at rest. Vzz is the tensor's principal value of largest size. A coupling is the size of eQVzz/h, for the isotope's tabulated quadrupole moment Q (Stone, IAEA, INDC(NDS)-0833, 2021). A site's number counts its element's sites in the structure's order."], "caution": "Some of these results are doubtful; see the notes after them.", "structure": {"cell": {"a": 8.635, "c": 8.569}, "sites": [["Zr", "6h", 0.5399, 0.0798, 0.25], ["Zr", "12k", 0.2032, 0.4064, 0.0558], ["Mo", "2a", 0, 0, 0], ["Mo", "6h", 0.8907, 0.7814, 0.25], ["B", "2c", "1/3", "2/3", 0.25]], "relaxed_in": "r²SCAN", "starting_structure": "a calculated one from the Materials Project"}, "values": {"sites": {"Zr1": {"Vzz_1e21_V_per_m2": -7.67, "asymmetry": 0.17, "isotope": "91Zr", "quadrupole_coupling_size_MHz": 32.6, "highest_NQR_line_MHz": 9.73}, "Zr2": {"Vzz_1e21_V_per_m2": -7.63, "asymmetry": 0.82, "isotope": "91Zr", "quadrupole_coupling_size_MHz": 32.5, "highest_NQR_line_MHz": 8.85}, "Mo1": {"Vzz_1e21_V_per_m2": 5.62, "asymmetry": 0.0, "isotope": "95Mo", "quadrupole_coupling_size_MHz": 2.99, "highest_NQR_line_MHz": 0.897}, "Mo2": {"Vzz_1e21_V_per_m2": 3.69, "asymmetry": 0.71, "isotope": "95Mo", "quadrupole_coupling_size_MHz": 1.96, "highest_NQR_line_MHz": 0.544}, "B": {"Vzz_1e21_V_per_m2": -0.8, "asymmetry": 0.0, "Vzz_axis": "along c", "isotope": "11B", "quadrupole_coupling_size_MHz": 0.787, "highest_NQR_line_MHz": 0.393}}}, "ground_state": {"method": "r²SCAN", "program": "dft", "energy_above_hull_meV_per_atom": 35, "magnetic_order": "none"}, "notes_on_the_results": {"notes": ["By Löwdin's projections, B's p orbital along the axis of Vzz holds 1.02 electrons, and the two across it 0.92 each on average. These counts move charge from anions to cations, so they compare only between sites with like neighbours, and to about 0.03 electron. In our tests an imbalance of under 0.2 electron followed the gradient poorly.", "At Zr1, Zr2, Mo1 and Mo2, a coarser mesh of k-points may change the gradient by up to a quarter, or by 0.04 × 10²¹ V/m² where it is small.", "Where the asymmetry is near 1, Vzz's sign and axis say little."]}, "run_times": {"this_property": ["r²SCAN single point with electric field gradients, 2 runs (28 atoms): 12 s (5×5×5 k-mesh) and 21 s (6×6×6 k-mesh) on 16 vCPUs (AMD EPYC).", "r²SCAN single point (28 atoms, 6×6×6 k-mesh): 30 s on 16 vCPUs (AMD EPYC).", "Together these used 17 vCPU-minutes."]}}